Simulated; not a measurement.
{"step": "Si• + NH₃ → Si–NH₂ + H", "site": "a dangling bond on Si, backed by one Ge, one O and one Si", "place": "0.6 Å into the Si₀.₇₅Ge₀.₂₅ from interface 1, the upper (001) face of Si₀.₇₅Ge₀.₂₅ under SiO₂", "stack": "HfO₂/SiO₂ on Si₀.₇₅Ge₀.₂₅(001)", "series": ["a molecule that passivates one dangling bond and frees an H atom (at H102, a dangling bond on Si, backed by one Ge, one O and one Si) in a stack of HfO₂/SiO₂ on Si₀.₇₅Ge₀.₂₅(001), by the molecule", "the step X• + NH₃ → X–NH₂ + H (X is the site's own atom), at the dangling bonds in a stack of HfO₂/SiO₂ on Si₀.₇₅Ge₀.₂₅(001)", "X• + NH₃ → X–NH₂ + H (X is the site's own atom), at the dangling bond that H102 leaves in a stack of HfO₂/SiO₂ on Si(001), and in stacks of the same bonding, by the channel's share of Ge"], "model": "The clean cell has 289 atoms and is 10.9 × 10.9 Å in the plane. It repeats 16 Å of Si₀.₇₅Ge₀.₂₅, 6 Å of amorphous SiO₂, 10 Å of amorphous HfO₂ and 6 Å of amorphous SiO₂, with no vacuum. The cell is a periodic stack of 16 Å of Si₀.₇₅Ge₀.₂₅(001), at Si's r²SCAN lattice in the plane, and 10 Å of amorphous HfO₂, of about 9.5 g/cm³, with 6 Å of amorphous SiO₂ between them on each side. The alloy is ordered, and its outermost plane on each face is all Si. The channel's two faces have 24 Si–O and 4 Si–H bonds, and 2 Si–Si between their own atoms. The film has just enough oxygen to close every shell. The learned potentials NEP89 and PET-MAD melted the film and cooled it over about 160 ps, with restraints that kept the faces' chosen bonds, the layers and a small dipole, and kept it from crystallising. It was chosen from several such quenches for a clean gap and a weak field in the channel, in r²SCAN, as HfO₂/SiO₂ on Si(001), whose elements were then changed. r²SCAN made and undid 12 defects in it, to let it settle, and relaxed its atoms and its period. A real interface has many local structures, and this is only one model.", "method": "Plane-wave PAW DFT in our DFT code, with waves that fade out about a cutoff of 510 eV and end at 561, the one k-point (¼, ¼, ¼) and 0.01 eV of Gaussian smearing. A model of springs sketched routes for this step, with its possible partners and the sides from which they meet. PET-MAD and another learned potential followed those, and proposed 8 routes. The meta-GGA r²SCAN took a single point at each one's top, and relaxed the ends of each, with all atoms free in a fixed lattice. It ran a climbing-image nudged elastic band of five inner images on 2 of them, and the one with about the lowest top is given, with a preference for the named bonds and for low ends. The screened hybrid HSE06 then relaxed that route's ends and band again. The values in the double range-separated hybrid HISS and the long-range corrected hybrid LC-ωPBE are single points on HSE06's structures. The values in r²SCAN+rVV10 and the GGA RPBE are single points on r²SCAN's structures. The periodic images of each stage's fitted dipole are removed by this study's own model of layered dielectrics. Every functional's start, top and end were solved with a search for lower electronic states. This is one step at one site of one model, and another mechanism can be lower. The energies have no vibrations, tunnelling or temperature.", "known_errors": "Against 10 measured activation energies of H₂'s reaction with dangling bonds and of the H's loss, with zero-point terms, HSE06 was 0.35 eV off on average (16% of their size). That missed our marks, but beat predicting no change between like cases. The others' mean misses were: HISS 0.36 eV (17%), r²SCAN 0.39 eV (18%). At the Si and Ge of a channel, its barriers counted from H₂ in the gas were on average 0.33 eV too low (21%), and its energies to free an H atom 0.48 eV too high (18%). Some of the measured barriers count from H₂ dissolved in the oxide, which could move that first error by 0.1 eV (6%) either way. Those are all in Si, SiGe, SiC or SiO₂, and no other material's, passivant's or step's energy was checked. In 162 cases drawn at random, a wider search from another seed found a top over 0.1 eV lower in r²SCAN for 11, by up to 1.05 eV (65% of its barrier). In 124 cases, VASP's r²SCAN barrier on the same structures differed by 0.01 eV on average (0.9%). A site alone was relaxed once from the clean stack's structure, with no search for lower forms. ", "notes": ["In HSE06 and r²SCAN the step between the relaxed ends differs from its name, as Si91–N290 is bonded at both ends.", "In HSE06 and r²SCAN the H that is given off ends bonded to Si84, and not as a free atom.", "In r²SCAN another route's end, with the products placed otherwise, lies 0.90 eV under this one's, so the barrier from there is that much higher.", "In HSE06, HISS, LC-ωPBE, r²SCAN, r²SCAN+rVV10 and RPBE the start has an electron in the stack's own bands, or on atoms further from the site. Its energy then may depend on this thin cell, so no barrier or reaction energy uses it."], "conventions": "The reaction energy is the end's less the start's. Each is this route's own local minimum, with the reactants or the products side by side, and their lowest form can lie well under it. Atoms keep their numbers in the clean stack, but for added ones and the site's own H, which follow those, and z runs across the layers. Each near atom is given in one periodic image, so a bond may cross the cell's edge. An IAO charge is an atom's charge in our DFT code's intrinsic atomic orbitals.", "bonds_in_HSE06": {"broken": ["N290–H293"], "formed": ["Si84–H293"]}, "reverse_barrier_eV": {"HSE06": 0.23, "HISS": 0.36, "LC-ωPBE": 0.42, "r²SCAN": 0.24, "r²SCAN+rVV10": 0.23, "RPBE": 0.11}, "eV over the neutral dangling bond alone and NH₃ in the gas": {"top": {"HSE06": 0.59, "HISS": 0.67, "LC-ωPBE": 0.78, "r²SCAN": 0.3, "r²SCAN+rVV10": 0.04, "RPBE": 1.04}, "end": {"HSE06": 0.36, "HISS": 0.31, "LC-ωPBE": 0.35, "r²SCAN": 0.06, "r²SCAN+rVV10": -0.19, "RPBE": 0.93}}, "paths": {"HSE06": {"distance_along_it_angstrom": [0.0, 0.53, 1.06, 1.53, 2.07, 2.57, 3.15], "uncorrected_energy_eV": [0.0, 0.02, 0.21, 0.98, 0.79, 0.77, 0.75], "lengths_angstrom": {"Si84–H293": [2.81, 2.72, 2.38, 1.81, 1.55, 1.52, 1.53], "Si91–N290": [1.89, 1.9, 1.92, 1.78, 1.7, 1.69, 1.69], "N290–H293": [1.02, 1.02, 1.04, 1.5, 2.06, 2.25, 2.48]}}, "r²SCAN": {"distance_along_it_angstrom": [0.0, 0.48, 1.07, 1.5, 2.0, 2.59, 3.08], "uncorrected_energy_eV": [0.0, 0.02, 0.22, 0.86, 0.67, 0.63, 0.61], "lengths_angstrom": {"Si84–H293": [2.8, 2.73, 2.35, 1.82, 1.55, 1.52, 1.53], "Si91–N290": [1.89, 1.9, 1.92, 1.79, 1.71, 1.7, 1.7], "N290–H293": [1.02, 1.03, 1.05, 1.48, 2.03, 2.28, 2.49]}}}, "hydrogen's_vibrations_in_r²SCAN": {"moving_atoms_with_all_others_held": ["H293"], "harmonic_modes_per_cm": {"start": [1069, 1175, 3259], "top": ["945i", 899, 926], "end": [488, 645, 1895]}, "zero_point_energy_to_add_eV": {"barrier": {"H": -0.228, "D": -0.161}, "reverse_barrier": {"H": -0.075, "D": -0.053}, "reaction_energy": {"H": -0.153, "D": -0.109}}}, "rates": {"about": "Estimates as (kT/h) exp(−barrier/kT), with any zero-point term above, and with no entropy or tunnelling. They are for atoms that already lie as at that end, so the supply of a reactant isn't in them. A barrier under 0.15 eV has none, nor has a path with no top between its ends, or an end that is held or that lies over a dip. The isotope ratio is from the harmonic partition functions of the modes above. An error of 0.1 eV is a factor of 18 at 125 °C, and of 6 at 400 °C.", "reverse at 125 °C": {"log10_per_second": {"HSE06": 11.0, "HISS": 9.3, "LC-ωPBE": 8.6, "r²SCAN": 10.8, "r²SCAN+rVV10": 11.0}, "spread_in_decades": 2.4, "rate_over_that_with_D_for_every_moving_H": 2.2}, "reverse at 400 °C": {"log10_per_second": {"HSE06": 12.0, "HISS": 11.0, "LC-ωPBE": 10.6, "r²SCAN": 11.9, "r²SCAN+rVV10": 12.0}, "spread_in_decades": 1.4, "rate_over_that_with_D_for_every_moving_H": 1.7}}, "electrons_in_HSE06": {"gap of Si₀.₇₅Ge₀.₂₅, eV": 0.91, "start": {"iao_charges": {"N290": -0.68, "H291": 0.33, "H292": 0.33, "H293": 0.33, "Si91": 0.88}, "hirshfeld_spins": {"Si92": 0.04, "Si91": 0.04, "Si93": 0.04, "Si88": 0.03}}, "top": {"iao_charges": {"N290": -0.77, "H291": 0.31, "H292": 0.31, "H293": 0.09, "Si91": 0.94}, "hirshfeld_spins": {"H293": 0.14, "N290": 0.12, "Si84": 0.12, "Si92": 0.1}, "localised orbitals over the valence edge of Si₀.₇₅Ge₀.₂₅": [{"eV": 0.49, "spin": "up", "filling": 1.0, "largest_shares": {"H293": 0.15, "Ge79": 0.11, "Si92": 0.09, "N290": 0.07}}]}, "end": {"iao_charges": {"N290": -0.91, "H291": 0.3, "H292": 0.3, "H293": -0.08, "Si91": 0.97}, "hirshfeld_spins": {"Ge79": 0.23, "H293": 0.11, "Si84": 0.09, "Si95": 0.07}, "localised orbitals over the valence edge of Si₀.₇₅Ge₀.₂₅": [{"eV": 0.6, "spin": "down", "filling": 0.0, "largest_shares": {"Ge79": 0.2, "H293": 0.12, "Si84": 0.08, "Si95": 0.07}}]}}, "ends_in_HSE06": {"start": [{"atom": "N290", "bonds_angstrom": {"H292": 1.016, "H293": 1.021, "H291": 1.025, "Si91": 1.89}, "bond_angles_degrees": [106.3, 107.1, 107.5, 108.0, 109.2, 118.2]}, {"atom": "H291", "bonds_angstrom": {"N290": 1.025}}, {"atom": "H292", "bonds_angstrom": {"N290": 1.016}}, {"atom": "H293", "bonds_angstrom": {"N290": 1.021}}, {"atom": "Si91", "bonds_angstrom": {"O97": 1.647, "N290": 1.89, "Si88": 2.291, "Ge81": 2.321}, "bond_angles_degrees": [96.7, 106.6, 108.8, 110.8, 111.0, 121.3]}], "end": [{"atom": "N290", "bonds_angstrom": {"H292": 1.002, "H291": 1.006, "Si91": 1.693}, "bond_angles_degrees": [110.5, 119.1, 126.3]}, {"atom": "H291", "bonds_angstrom": {"N290": 1.006}}, {"atom": "H292", "bonds_angstrom": {"N290": 1.002}}, {"atom": "H293", "bonds_angstrom": {"Si84": 1.525}}, {"atom": "Si91", "bonds_angstrom": {"O97": 1.671, "N290": 1.693, "Si88": 2.309, "Ge81": 2.334}, "bond_angles_degrees": [101.1, 106.3, 107.2, 107.2, 114.9, 120.4]}]}, "near_atoms_in_HSE06_angstrom": {"start": {"H293": [-0.48, -0.24, 0.45], "N290": [-1.37, -0.42, 0.92], "Si84": [1.7, 0.56, -1.12], "H291": [-1.2, -1.09, 1.67], "H292": [-1.65, 0.45, 1.37], "Si92": [0.73, 2.45, 0.0], "Si91": [-2.55, -1.19, -0.34], "Si76": [0.46, -0.81, -2.63], "O103": [-0.08, 2.3, 1.48], "Ge81": [-0.95, -2.35, -1.54], "O106": [2.59, -0.99, 1.56], "O101": [0.46, -3.03, 1.26], "Si95": [3.3, -0.61, 0.13], "Si88": [-3.73, 0.54, -1.28], "O272": [-1.43, -2.35, 2.96], "Si275": [-1.26, 3.03, 2.34], "Si119": [0.08, -3.02, 2.82], "O205": [-2.19, 1.85, 2.98], "O97": [-3.56, -2.23, 0.45], "O236": [1.32, -2.2, 3.48], "O129": [-3.34, -0.46, 2.86], "Si175": [-3.64, 1.13, 3.05], "Si217": [-2.92, -1.88, 3.54], "O107": [-4.54, 1.68, 1.82], "Si94": [-4.69, -3.37, -0.02], "Ge80": [-5.11, -0.89, -2.64]}, "top, those over 0.1 Å from the start": {"H293": [0.0, 0.0, 0.0], "N290": [-1.23, -0.38, 0.78], "Si84": [1.47, 0.46, -0.94], "H291": [-0.74, -1.04, 1.37], "H292": [-1.46, 0.42, 1.35], "Si92": [0.75, 2.52, 0.07], "Si91": [-2.47, -1.15, -0.24], "O103": [-0.05, 2.4, 1.54]}, "end, those over 0.1 Å from the start": {"H293": [0.89, -0.57, -0.01], "N290": [-1.42, -0.31, 0.87], "Si84": [1.57, 0.41, -0.96], "H291": [-0.53, -0.72, 1.08], "H292": [-1.68, 0.35, 1.57], "Si91": [-2.48, -1.13, -0.17], "O103": [-0.03, 2.38, 1.55], "O106": [2.71, -1.0, 1.58]}}, "other_routes_in_r²SCAN": ["Its top lies 0.14 eV over the given one's, and in it Si91–N290 doesn't change as named.", "Its end relaxed to quite another structure.", "Its start relaxed to quite another structure and its end relaxed to quite another structure."], "run_times": ["r²SCAN relaxation in our DFT code (289 atoms): 197 s on 16 vCPUs (AMD EPYC).", "r²SCAN single point with a search for lower states in our DFT code, 2 runs (288 to 289 atoms): 242 to 583 s each on 32 vCPUs (AMD EPYC, Intel Xeon).", "sketches of the reaction's routes from a model of springs: 3 s on 2 vCPUs (AMD EPYC).", "searches for saddles and their ends with a learned potential, and not DFT (292 atoms): 107 s on one shared H100.", "r²SCAN single point in our DFT code, 8 runs (292 atoms): 83 to 424 s each on 32 vCPUs (AMD EPYC, AMD EPYC 9755, Intel Xeon).", "r²SCAN relaxation of a reaction's end in our DFT code, 12 runs (288 to 292 atoms): 193 to 1,306 s each on 32 vCPUs (AMD EPYC, AMD EPYC 9755, Intel Xeon).", "search of the reaction's routes with the learned potential PET-MAD (292 atoms): 880 s on 16 vCPUs (AMD EPYC).", "r²SCAN relaxation of a reaction's end in our DFT code, 5 runs (292 atoms): 28 to 56 s each on one H100.", "r²SCAN elastic band in our DFT code, 2 runs (292 atoms): 164 to 185 s each on one H100.", "r²SCAN single point with a search for lower states in our DFT code, 3 runs (292 atoms): 20 to 33 s each on one H100.", "HSE06 relaxation in our DFT code (289 atoms): 642 s on 32 vCPUs (AMD EPYC).", "HSE06 single point with a search for lower states in our DFT code, 2 runs (288 to 289 atoms): 63 to 87 s each on one H200.", "HSE06 relaxation of a reaction's end in our DFT code, 2 runs (292 atoms): 48 to 52 s each on one H100.", "HSE06 elastic band in our DFT code (292 atoms): 432 s on one H100.", "HSE06 single point with a search for lower states in our DFT code, 3 runs (292 atoms): 74 to 96 s each on one H100.", "HSE06 relaxation of a reaction's end in our DFT code (288 atoms): 37 s on one H200.", "HISS single point with a search for lower states in our DFT code, 4 runs (289 to 292 atoms): 89 to 120 s each on one H100.", "HISS single point with a search for lower states in our DFT code (288 atoms): 80 s on one H200.", "RPBE single point with a search for lower states in our DFT code, 3 runs (292 atoms): 17 to 30 s each on one H100.", "RPBE single point with a search for lower states in our DFT code, 2 runs (288 to 289 atoms): 91 to 168 s each on 32 vCPUs (AMD EPYC).", "r²SCAN+rVV10 single point with a search for lower states in our DFT code, 3 runs (292 atoms): 22 to 33 s each on one H100.", "r²SCAN+rVV10 single point with a search for lower states in our DFT code, 2 runs (288 to 289 atoms): 119 to 415 s each on 32 vCPUs (AMD EPYC, Intel Xeon).", "LC-ωPBE single point with a search for lower states in our DFT code, 3 runs (292 atoms): 177 to 386 s each on one H100.", "LC-ωPBE single point with a search for lower states in our DFT code, 2 runs (288 to 289 atoms): 138 to 144 s each on one H200.", "r²SCAN displacements of hydrogen in our DFT code, 3 runs (292 atoms): 504 to 984 s each on 32 vCPUs (AMD EPYC 9755, Intel Xeon)."]}